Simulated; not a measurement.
{"formula": "BaCa2Ag2Sn2", "space_group": "R-3m", "property": "band gap", "method": {"name": "HSE06, without phonons or spin–orbit coupling, but for the values that name the coupling", "program": "dft", "known_error": "In our tests HSE06 closed several narrow gaps, of up to 0.3 eV, and an optical one of 0.75 eV. A zero can also be false where the real crystal has a lower symmetry."}, "caution": "The crystal's structure or ground state is in some doubt; see the notes after the results.", "structure": {"cell": {"a": 4.972, "c": 29.442}, "sites": [["Ba", "3a", 0, 0, 0], ["Ca", "6c", 0, 0, 0.1299], ["Ag", "6c", 0, 0, 0.4156], ["Sn", "6c", 0, 0, 0.2486]], "relaxed_in": "r²SCAN", "starting_structure": "a calculated one from the Alexandria database"}, "values": {"band_gap_eV": 0.0, "band_gap_with_spin_orbit_eV": 0.0}, "ground_state": {"method": "r²SCAN", "program": "dft", "energy_above_hull_meV_per_atom": 8, "band_gap_eV": 0.0, "band_gap_with_spin_orbit_eV": 0.0, "magnetic_order": "none"}, "notes_on_the_results": {"notes": ["The valence and conduction bands overlap, by at least 0.11 eV.", "When HSE06 is made self-consistent with spin–orbit coupling, any gap is still under 0.05 eV.", "The remaining notes are on the crystal's structure and ground state.", "The ground state's bands, in r²SCAN, touch or overlap only slightly, and that functional can close a real gap."]}, "run_times": {"this_property": ["HSE06 single point with band energies (7 atoms, 100 k-points, bands at 2 k-points): 25 s on 16 vCPUs (AMD EPYC).", "HSE06+SOC single point with band energies (7 atoms, 100 k-points, bands at 2 k-points): 2.8 min on 32 vCPUs (AMD EPYC).", "Together these used 97 vCPU-minutes."]}}